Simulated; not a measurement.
{"formula": "NiTa3S6", "space_group": "P6_322", "property": "surface energy and work function", "of": {"face": "(1 0 -1 0)", "termination": "half a plane of Ta2S4, with NiTa2S4 at 1.66 Å beneath it as cut"}, "method": {"name": "r²SCAN on a slab", "program": "dft", "known_error": "In our r²SCAN tests on four faces of Fe and Ni, work functions were 0.25 to 1.0 eV too low, and Fe's mean surface energy matched measurement; other magnets' are untested."}, "notes": ["Those differ slightly, which adds to the error of any difference between the runs, and can by itself fail a check.", "The slab was started in the crystal's magnetic order, and no other was tried at the face.", "The surface stress is rough: in our test on one face of a metal, it went from 0.8 to 1.9 N/m with the mesh and the thickness.", "The moments are sizes, for each element's outermost atoms, however deep those lie. Each is within a sphere whose radius is about 0.4 of its atom's shortest bond, so a change in that bond at the face changes the value by that alone.", "The cut leaves half of one plane on each side, and a face that ends in a whole plane can have very different values.", "The cut breaks 11.5 Ta–S (2.46 to 2.50 Å), 11.5 Ta–Ta (3.33 Å) and 2.9 Ni–S (2.41 Å) bonds per nm², for the two new faces together.", "The slab is bare and stoichiometric. A learned potential (PET-OMat) chose its cut and starting positions, from which r²SCAN relaxed it. A reconstruction may have been missed, and no other thickness was tried.", "The values leave out spin–orbit coupling.", "The remaining notes are on the crystal's structure and ground state.", "Without a U, r²SCAN can turn an insulating sulfide or selenide with moments into a metal, as r²SCAN did GaV₄S₈ in our tests, though most such metals had no gap in HSE06 either.", "r²SCAN can give a metal moments that are too large, or that the real one lacks, and can choose the wrong order."], "values": {"surface_energy_J_per_m2": 1.39, "work_function_eV": 4.53, "tensile_surface_stress_averaged_over_directions_N_per_m": 0.0, "outer_atoms_move_out_from_slab_middle_A": {"S": {"least": -0.05, "greatest": 0.1}, "Ta": -0.32}, "moment_within_spheres_of_topmost_atoms_μB": {"Ni": 0.77}, "their_moment_within_spheres_in_the_crystal_μB": {"Ni": 1.19}}, "structure": {"cell": {"a": 5.768, "c": 12.02}, "sites": [["Ni", "2c", "1/3", "2/3", 0.25], ["Ta", "2a", 0, 0, 0], ["Ta", "4f", "1/3", "2/3", 0.5028], ["S", "12i", -0.0005, 0.3324, 0.8703]], "relaxed_in": "r²SCAN", "starting_structure": "a calculated one from the Materials Cloud three-dimensional crystals database, as copied in the data set Massive Atomic Diversity", "slab": {"atoms": 60, "thickness_A": 15.0, "surface_cell": {"a": 5.77, "b": 12.02, "gamma": 90.0}}}, "ground_state": {"method": "r²SCAN", "program": "dft", "energy_above_hull_meV_per_atom": 0, "magnetic_order": "antiferromagnetic"}, "notes_on_the_results": {"notes": ["Another cut of this face gives 1.47 J/m²."]}, "run_times": {"this_property": ["The learned potential PET-OMat, first guess at the structure, which DFT may not use (20 atoms): 11 s on 4 vCPUs (AMD EPYC).", "The learned potential PET-OMat, screening and relaxations of candidate slabs, 4 runs: from 57 s (at most 96 atoms, 1 face) to 7.5 min (at most 150 atoms, 5 faces) on 16 vCPUs, summing to 12 min.", "r²SCAN relaxation in a fixed cell (20 atoms, 49 k-points, spin-polarised, cell with vacuum, 4 steps): 2.3 min on 4 vCPUs (Intel Xeon Platinum 8488C).", "r²SCAN relaxation in a fixed cell (40 atoms, 28 k-points, spin-polarised, cell with vacuum, 5 steps): 8 s on one H100 GPU.", "r²SCAN relaxation in a fixed cell, 4 runs (60 atoms, 21 k-points, spin-polarised, cell with vacuum): from 4.0 min (6 steps) to 7.5 min (7 steps) on 16 vCPUs (AMD EPYC), summing to 24 min.", "r²SCAN single point, 6 runs (spin-polarised): from 40 s (20 atoms, 600 k-points) to 4.9 min (20 atoms, 750 k-points) on 16 vCPUs (AMD EPYC), summing to 17 min.", "r²SCAN single point, 2 runs (60 atoms, 50 k-points, spin-polarised, cell with vacuum): 5.0 to 24 min each on 32 vCPUs.", "r²SCAN single point, 2 runs (spin-polarised): 29 min (40 atoms, 360 k-points) and 68 min (60 atoms, 50 k-points, cell with vacuum) on 16 vCPUs (AMD EPYC).", "Together these used 55 vCPU-hours and 8 s of an H100.", "These runs were for 6 cuts of its faces together."]}}